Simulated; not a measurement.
{"material": "amorphous Mo₅₂Ta₂₆Si₂₂", "nominal_atomic_percent": {"Mo": 52.0, "Si": 22.0, "Ta": 26.0}, "how_its_cells_were_made": "The learned potential PET-MAD-S 1.6 cooled 6 melts of about 100 atoms (starting temperature 2700 to 3100 K) at 30 to 34 K/ps, with its pressure corrected to DFT's, to 45% of their starting temperature, and then to 300 K in a few ps. VASP, in r²SCAN at one k-point, without spin, then relaxed each glass's atoms and volume at 0 K. So fast a quench leaves more disorder than a real glass has, and the composition may really crystallise or unmix.", "cell": "Number 2 of 6. One cell's values scatter about the glass's.", "atoms_in_the_cell": {"Mo": 52, "Si": 22, "Ta": 26}, "structure": {"method": "A learned potential's quench, relaxed in r²SCAN by VASP.", "cubic_cell_side_angstrom": 11.671, "positions_angstrom": {"Mo": [[9.75, 7.78, 6.21], [11.29, 1.2, 8.86], [9.88, 6.88, 0.87], [5.63, 11.07, 8.7], [10.18, 5.51, 10.09], [9.79, 10.78, 7.06], [0.24, 8.96, 7.62], [2.27, 9.54, 5.92], [9.56, 1.16, 11.1], [9.75, 10.59, 2.47], [0.57, 5.24, 0.53], [6.9, 6.97, 5.87], [9.59, 4.2, 1.08], [3.57, 2.92, 4.85], [3.95, 10.01, 3.88], [7.51, 11.54, 0.97], [2.87, 11.44, 1.84], [5.87, 7.9, 3.23], [11.57, 0.0, 0.71], [4.14, 1.65, 9.52], [2.01, 1.13, 11.5], [11.16, 3.61, 8.17], [10.46, 8.2, 3.15], [5.17, 10.14, 1.19], [9.34, 9.72, 11.36], [0.18, 7.6, 10.37], [2.11, 9.71, 0.1], [0.39, 3.01, 1.84], [4.9, 1.4, 0.76], [2.26, 7.11, 7.74], [11.47, 3.07, 10.91], [7.38, 1.21, 3.23], [3.74, 4.61, 8.97], [5.43, 6.1, 10.26], [8.66, 3.02, 9.57], [4.64, 8.89, 10.11], [5.11, 3.41, 2.31], [4.83, 0.79, 3.56], [9.85, 3.08, 3.79], [9.11, 5.33, 7.66], [4.15, 5.09, 6.29], [1.21, 7.21, 1.91], [11.19, 1.61, 5.96], [8.83, 2.27, 6.88], [5.53, 9.47, 5.79], [4.17, 5.9, 1.69], [6.9, 5.71, 1.45], [2.44, 11.24, 8.9], [6.55, 1.79, 8.12], [7.49, 2.74, 0.78], [7.79, 8.7, 1.72], [7.69, 7.56, 10.93]], "Si": [[0.81, 11.44, 7.05], [6.74, 1.14, 10.56], [7.86, 5.01, 10.9], [3.91, 9.51, 7.74], [9.36, 0.41, 4.69], [8.07, 4.51, 5.5], [4.5, 2.83, 7.27], [11.43, 9.06, 0.83], [11.41, 6.42, 7.69], [3.45, 8.38, 1.92], [0.97, 2.98, 4.46], [6.86, 9.96, 10.75], [7.58, 3.81, 3.04], [2.11, 8.87, 9.46], [9.62, 1.57, 1.83], [7.37, 6.76, 8.62], [5.51, 7.74, 0.59], [2.81, 2.23, 2.4], [6.48, 10.47, 3.33], [4.02, 11.23, 10.93], [11.1, 5.47, 2.94], [1.81, 2.62, 9.54]], "Ta": [[6.51, 4.52, 7.64], [2.01, 2.19, 7.08], [11.55, 10.51, 9.98], [6.23, 2.63, 5.27], [11.64, 0.77, 3.23], [8.34, 9.36, 4.65], [2.26, 4.87, 3.21], [1.59, 4.9, 6.29], [1.22, 9.67, 3.04], [3.37, 7.28, 4.47], [10.71, 4.74, 5.57], [4.97, 7.15, 7.72], [5.72, 5.29, 4.17], [5.74, 3.54, 10.61], [8.5, 11.44, 9.18], [2.87, 6.84, 11.11], [11.25, 10.2, 5.08], [9.68, 8.28, 9.0], [2.96, 3.77, 0.1], [4.22, 0.3, 6.49], [8.54, 6.34, 3.57], [1.23, 5.15, 9.48], [0.61, 7.27, 5.07], [7.39, 9.18, 7.64], [2.12, 0.41, 4.75], [7.16, 11.65, 6.12]]}}, "density": {"method": "The volume that VASP's r²SCAN gave after the learned potential's quench.", "known_error": "Against 31 measured amorphous metals it was 3% high on average, and its root-mean-square error in a change was 9%.", "g_per_cm3": 10.8}, "resistivity": {"method": "Calculated by the Kubo–Greenwood formula, in r²SCAN without spin, by our plane-wave PAW DFT code, at 500 eV on a shifted 3×3×3 mesh. The formula's delta function is broadened to a half-width of 0.1 eV at 1/e of its height. The conductivity is averaged over the axes. The structure is VASP's relaxed one, with no thermal motion, so the temperature enters only by the Fermi function. Spin–orbit coupling, localisation beyond the cell, and a real sample's impurities, voids and surfaces are left out.", "known_error": "It narrowly missed our bar on 93 measured amorphous metals with under 40% of Mn, Fe and Co. It was about 10% low on average, and the root-mean-square error of the logarithm was 26% (32% among films), against 53% for one constant. By a split made afterwards, the 71 that are based on transition metals give 21% against 28%, with 83% of clearly different pairs in the right order, where our bar is 85%. All ten that measure over 300 µΩ cm came out at 0.4 to 0.7 of that. Only one of the 93 held nitrogen, and none was a boride or phosphide of an early transition metal.", "cautions": ["Some of these results are doubtful; see the notes after them."], "at_300_k_microohm_cm": 160.0, "at_other_broadenings_microohm_cm": {"0.05 eV": 158.0, "0.2 eV": 152.0, "0.4 eV": 145.0}, "notes_on_the_results": {"cautions": ["In this cell, the program found no broadening at which the conductivity is level at 300 K.", "Among the checked alloys that were calculated at 100 to 200 µΩ cm, one constant did as well as this method (22%), so a small difference from another such alloy may not be real."]}}, "density_of_states": {"method": "Our sums over the same levels, in r²SCAN without spin, by our plane-wave PAW DFT code, each broadened by exp(−x²/s²) with s = 0.15 eV, and counting both spins.", "known_error": "It wasn't checked against measurements. A measured Sommerfeld coefficient is larger than the bare one, by the electrons' coupling to vibrations and spins.", "at_the_fermi_level_per_ev_and_atom": 0.63}, "run_times": ["r²SCAN ground state and Kubo–Greenwood sums in our DFT code (100 atoms): 258 s on 16 vCPUs (AMD EPYC)."]}